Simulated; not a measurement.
{"formula": "CdP4O11", "space_group": "P-1", "property": "band gap under pressure", "method": {"name": "r²SCAN, from cells of slightly less and more volume with the shape and atoms relaxed, at 0 K", "program": "dft", "known_error": "In our tests of r²SCAN on nine mostly stiff crystals without moments, the gap's dE/d ln V was on average 1.0 eV from the measured one and its dE/dP 7 meV per GPa, though a soft crystal's error per GPa can be many times that."}, "notes": ["The remaining notes are on the crystal's structure and ground state.", "The gap in r²SCAN is typically 20 to 30% too narrow, by our tests."], "caution": "Some of these results are doubtful; see the notes after them.", "structure": {"cell": {"a": 9.431, "b": 9.468, "c": 10.926, "alpha": 108.8, "beta": 108.9, "gamma": 90.18}, "sites": [["Cd", "2i", 0.226, 0.2631, 0.4866], ["Cd", "2i", 0.2603, 0.7583, 0.0207], ["P", "2i", 0.085, 0.4373, 0.7466], ["P", "2i", 0.1039, 0.2334, 0.9107], ["P", "2i", 0.1086, 0.9141, 0.7717], ["P", "2i", 0.231, 0.5844, 0.3935], ["P", "2i", 0.2548, 0.9139, 0.5624], ["P", "2i", 0.421, 0.0905, 0.277], ["P", "2i", 0.4278, 0.2434, 0.0793], ["P", "2i", 0.4412, 0.566, 0.2378], ["O", "2i", 0.027, 0.7558, 0.0454], ["O", "2i", 0.0436, 0.1686, 0.2813], ["O", "2i", 0.0741, 0.3255, 0.6123], ["O", "2i", 0.0894, 0.5452, 0.2579], ["O", "2i", 0.0995, 0.0909, 0.7861], ["O", "2i", 0.1432, 0.3644, 0.8667], ["O", "2i", 0.1729, 0.5869, 0.8047], ["O", "2i", 0.1788, 0.8609, 0.6494], ["O", "2i", 0.1846, 0.0249, 0.5032], ["O", "2i", 0.222, 0.5162, 0.4937], ["O", "2i", 0.2238, 0.9156, 0.9017], ["O", "2i", 0.25, 0.2413, 0.0378], ["O", "2i", 0.2591, 0.7625, 0.448], ["O", "2i", 0.3057, 0.9585, 0.2108], ["O", "2i", 0.3211, 0.585, 0.1197], ["O", "2i", 0.3648, 0.5376, 0.3426], ["O", "2i", 0.4, 0.23, 0.3775], ["O", "2i", 0.4221, 0.3252, 0.6834], ["O", "2i", 0.4232, 0.9698, 0.6542], ["O", "2i", 0.4673, 0.132, 0.1601], ["O", "2i", 0.4836, 0.2095, 0.964], ["O", "2i", 0.4944, 0.4009, 0.1916]], "relaxed_in": "r²SCAN", "starting_structure": "a calculated one from the Materials Project"}, "values": {"gap_slope_with_pressure_meV_per_GPa": 27.9, "gap_slope_with_log_volume_eV": -0.79, "least_direct_gap_slope_with_log_volume_eV": -0.77, "hydrostatic_bulk_modulus_GPa": 28.2}, "ground_state": {"method": "r²SCAN", "program": "dft", "energy_above_hull_meV_per_atom": 0, "band_gap_eV": 5.26, "magnetic_order": "none"}, "notes_on_the_results": {"notes": ["With 2% less and more volume (steps of 0.02 in ln V), and the shape and atoms relaxed, the pressure changes by +0.59 and −0.54 GPa, which is a bulk modulus of 28.2 GPa. Each 1% of volume changes a by 0.32%, b by 0.30% and c by 0.48%, and the angles too.", "The r²SCAN gap changes by +16 meV when squeezed and by −15 meV when stretched, so dE/d ln V is −0.79 eV and dE/dP is 27.9 meV per GPa.", "The gap stays direct, so the least direct gap has nearly the same slope.", "A slope of under 1 eV in the volume is within the method's error, so even its sign is unsure."]}, "run_times": {"this_property": ["r²SCAN relaxation in a fixed cell, 11 runs (64 atoms, 48 k-points): from 55 s (1 step) to 3.5 min (7 steps) on 16 vCPUs (Intel Xeon), summing to 24 min.", "r²SCAN single point with band energies, 3 runs (64 atoms, bands at 70 k-points): from 44 s (12 k-points) to 1.8 min (18 k-points) on 16 vCPUs (Intel Xeon), summing to 4.2 min.", "Together these used 7.6 vCPU-hours."]}}